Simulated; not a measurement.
{"formula": "Sc3RhPt2", "space_group": "Cmmm", "property": "plasma frequency and Fermi velocity", "method": {"name": "r²SCAN", "program": "The DFT code and BoltzTraP2 26.3.1", "known_error": "In our tests on 28 metals, its plasma frequencies missed the measured ones by 13% in the median and were mostly too high, most of all in the magnets Fe and FeSn, at 1.7 and 2.6 times the measured."}, "notes": ["BoltzTraP2 interpolated the bands from 3210 irreducible k-points. The sums over the Fermi surface are at 300 K, without spin–orbit coupling. The plasma frequency is Drude's, unscreened. All electrons are taken to have one mean free path λ, which isn't calculated. Correlations that make electrons heavier are left out."], "structure": {"cell": {"a": 4.6, "b": 13.799, "c": 6.555}, "sites": [["Sc", "4k", 0, 0, 0.2487], ["Sc", "8n", 0, 0.3322, 0.2473], ["Rh", "4i", 0, 0.1679, 0], ["Pt", "2b", 0.5, 0, 0], ["Pt", "2c", 0.5, 0, 0.5], ["Pt", "4j", 0, 0.1655, 0.5]], "relaxed_in": "r²SCAN", "starting_structure": "a calculated one from the Alexandria database"}, "values": {"plasma_frequency_eV": 6.2, "rms_fermi_velocity_1e5_m_per_s": 6.78, "resistivity_times_mean_free_path_1e-16_ohm_m2": 9.02, "lowest_plasma_frequency_eV": 6.09, "highest_plasma_frequency_eV": 6.3, "resistivity_times_mean_free_path_along_best_axis_1e-16_ohm_m2": 8.86, "resistivity_times_mean_free_path_along_worst_axis_1e-16_ohm_m2": 9.24}, "ground_state": {"method": "r²SCAN", "program": "dft", "energy_above_hull_meV_per_atom": 18, "magnetic_order": "none"}, "notes_on_the_results": {"notes": ["The plasma frequency is 6.30 eV along c, 6.19 along a and 6.09 along b, with a root mean square of 6.20. On their own k-mesh, these sums have 0.55 states per eV and atom at the Fermi level.", "The resistivity times λ is 8.86 × 10⁻¹⁶ Ω m² along c, 8.97 along a and 9.24 along b, with a harmonic mean of 9.02."]}, "run_times": {"this_property": ["r²SCAN single point with band energies, 13 runs (12 atoms, 192 k-points): from 9 s (bands at 72 k-points) to 30 s (bands at 802 k-points) on 16 vCPUs (AMD EPYC), summing to 4.5 min.", "BoltzTraP2, band interpolation and Boltzmann transport, 4 runs (12 atoms): from 8 s (7 bands, 72 irreducible k-points) to 19 s (8 bands, 1,134 irreducible k-points) on 4 vCPUs (AMD EPYC), summing to 44 s.", "BoltzTraP2, band interpolation and Boltzmann transport (12 atoms, 8 bands, 3,210 irreducible k-points): 36 s on 32 vCPUs (Intel Xeon).", "Together these used 95 vCPU-minutes."]}}